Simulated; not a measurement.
{"formula": "TiFeCuGa", "space_group": "F-43m", "property": "relaxed structure and formation energy", "method": {"name": "r²SCAN", "program": "dft", "known_error": "On magnetic metals in our tests, it missed measured formation enthalpies by 0.08 eV per atom and volumes by 2% on average. Its competing phases and elements may have used any of our builds. Put on one zero, their energies agreed within 0.13 meV per atom in nine of ten, but about one magnetic run in fifty ended in another state."}, "notes": ["A learned potential took the relaxation's first steps, and DFT finished it. No distortion of lower symmetry was looked for, except any that an order of spins or orbitals brings, so the crystal may be unstable against one.", "The hull is built from a list of measured and predicted phases of these elements, in the same method. Most of those were relaxed by a learned potential and then loosely by DFT, which in a few left the potential's cell as it was.", "In our tests the cohesive energies of 22 transition metals missed by 0.4 eV per atom on average, and a compound carries its elements' errors in proportion.", "The states at the Fermi level are averaged over about 0.1 eV.", "Our list of phases has no other structure of this formula, so none was compared.", "r²SCAN puts the magnetic metals Cr, Fe and Co too low in energy beside many of their compounds, so one that has been made can seem unstable, most of all where that element is among its competing phases. In our tests, the formation energies of CoSb, Co₂P, Zr₂Co, HfCo₂, FeGe, FeSi and Cr₃Si lay about 0.1 to 0.2 eV per atom above measured ones, but those of Pt's alloys with Cr or Fe (CrPt₃, FePt, FePt₃ and Fe₃Pt) lay about as far below.", "r²SCAN can give a metal moments that are too large, or that the real one lacks, and can choose the wrong order."], "caution": "Some of these results are doubtful; see the notes after them.", "structure": {"cell": {"a": 5.944}, "sites": [["Ti", "4a", 0, 0, 0], ["Fe", "4c", 0.25, 0.25, 0.25], ["Cu", "4d", 0.75, 0.75, 0.75], ["Ga", "4b", 0.5, 0.5, 0.5]], "relaxed_in": "r²SCAN", "before_relaxation": {"source": "a calculated one from the Open Quantum Materials Database", "space_group": "F-43m", "cell": {"a": 5.907}, "sites": [["Ti", "4a", 0, 0, 0], ["Fe", "4c", 0.25, 0.25, 0.25], ["Cu", "4d", 0.75, 0.75, 0.75], ["Ga", "4b", 0.5, 0.5, 0.5]]}}, "values": {"formation_energy_eV_per_atom": -0.227, "energy_above_hull_meV_per_atom": 64, "cohesive_energy_eV_per_atom": 4.25, "band_gap_eV": 0.0, "states_at_fermi_level_per_eV_per_atom": 0.57, "unenhanced_sommerfeld_coefficient_mJ_per_K2_per_mol_of_atoms": 1.34, "density_g_per_cm3": 7.5, "volume_Å3_per_atom": 13.12, "magnetic_order": "antiferromagnetic", "kind_of_order_is_decided_in_this_method": true, "net_moment_μB_per_formula_unit": 0.0, "dimensions_of_bonding": 3, "is_polar": false, "nearest_neighbours_Å": {"Fe–Ga": 2.57, "Ti–Cu": 2.57, "Ti–Fe": 2.57}, "neighbours": {"Ti": "4 Cu at 2.57 Å, 4 Fe at 2.57 Å and 6 Ga at 2.97 Å", "Fe": "4 Ti at 2.57 Å, 4 Ga at 2.57 Å and 6 Cu at 2.97 Å", "Cu": "4 Ti at 2.57 Å, 4 Ga at 2.57 Å and 6 Fe at 2.97 Å", "Ga": "4 Fe at 2.57 Å, 4 Cu at 2.57 Å and 6 Ti at 2.97 Å"}, "lowest_mixture_of_other_formulas": [{"formula": "Ti2Fe3Ga", "space_group": "P6_3/mmc", "share_of_atoms": 0.5, "formation_energy_eV_per_atom": -0.316, "structure_is_by_analogy": true}, {"formula": "TiCuGa2", "space_group": "P4/mmm", "share_of_atoms": 0.333, "formation_energy_eV_per_atom": -0.4, "structure_is_from": "OQMD"}, {"formula": "Cu", "share_of_atoms": 0.167}], "energy_above_that_mixture_meV_per_atom": 64}, "notes_on_the_results": {"notes": ["The formation energy is relative to ω-Ti (lower in r²SCAN than its usual form), ferromagnetic bcc Fe, fcc Cu and α-Ga.", "In its magnetic order, a distortion strains the crystal by up to 0.3%, which is averaged out in the structure that is given."]}, "run_times": {"relaxation_and_ground_state": ["The learned potential PET-OMat, first guess at the structure, which DFT may not use (4 atoms): 7 s on 4 vCPUs (Intel Xeon).", "r²SCAN single point, 4 runs (4 atoms, spin-polarised): from 11 s (6×6×6 k-mesh) to 23 s (1,024 k-points, light settings) on 4 vCPUs (Intel Xeon), summing to 73 s.", "r²SCAN relaxation (4 atoms, 9×9×9 k-mesh, spin-polarised, 5 steps): 19 s on 4 vCPUs (Intel Xeon).", "r²SCAN relaxation, 2 runs (spin-polarised): 9 s (4 atoms, 16×16×16 k-mesh, 4 steps) and 42 s (8 atoms, 810 k-points, 6 steps) on 16 vCPUs.", "r²SCAN single point, 8 runs: from 7 s (4 atoms, 1,024 k-points, light settings) to 61 s (8 atoms, 810 k-points, spin-polarised) on 4 vCPUs (Intel Xeon), summing to 3.8 min.", "r²SCAN single point (16 atoms, 256 k-points, spin-polarised, light settings): 29 s on 16 vCPUs (Intel Xeon).", "r²SCAN single point with band energies (8 atoms, 810 k-points, bands at 207 k-points, spin-polarised): 22 s on 16 vCPUs (AMD EPYC).", "Together these used 49 vCPU-minutes."]}}